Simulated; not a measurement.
{"formula": "La2InRhO6", "space_group": "P2_1/c", "property": "Bader charges", "method": {"name": "r²SCAN, with Bader's analysis of the density", "program": "our DFT code", "known_error": "In our tests on over 100 crystals, our DFT code's and VASP's mean charges of an element differed by 0.01 e in the median, and by about 0.3 e at most, in perchlorates, where our DFT code's match a calculation with all the electrons."}, "notes": ["A Bader charge is not an oxidation state: in a salt it's usually smaller, and in an alloy it also counts how the atoms share the space.", "Our own script averages the atoms' charges, and gives any maximum of the density on a bond between two like atoms of a non-metal or metalloid to those atoms.", "The remaining notes are on the crystal's structure and ground state.", "The gap of an oxide of Zn, Cd, In or tetravalent Sn in r²SCAN is often half the real one."], "values": {"mean_charges_e": {"La": 2.15, "In": 1.93, "Rh": 1.34, "O": -1.26}, "mean_basin_volumes_Å3": {"La": 17.8, "In": 11.0, "Rh": 11.8, "O": 12.4}}, "structure": {"cell": {"a": 5.643, "b": 5.835, "c": 9.778, "beta": 124.56}, "sites": [["La", "4e", 0.2655, 0.0552, 0.7503], ["In", "2a", 0, 0, 0], ["Rh", "2d", 0.5, 0, 0.5], ["O", "4e", 0.1543, 0.0326, 0.2562], ["O", "4e", 0.257, 0.698, 0.0524], ["O", "4e", 0.3612, 0.2071, 0.0543]], "relaxed_in": "r²SCAN", "starting_structure": "a calculated one from the Alexandria database"}, "ground_state": {"method": "r²SCAN", "program": "our DFT code", "energy_above_hull_meV_per_atom": 13, "magnetic_order": "none"}, "run_times": {"this_property": ["Our DFT code, r²SCAN single point with Bader charges (20 atoms, 150 k-points): 16 s on 16 vCPUs (AMD EPYC)."]}}